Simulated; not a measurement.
{"formula": "C16H14CdN2O6", "space_group": "C2/c", "property": "spin–orbit splittings at the band edges", "method": {"name": "r²SCAN with spin–orbit coupling", "program": "dft", "known_error": "In our tests on 11 semiconductors with no atom heavier than tellurium, r²SCAN's split-off energies were typically 5% under the measured ones (in Carrier and Wei, arXiv:cond-mat/0403409), while its gaps are usually too narrow, and its spin splittings have had only one test against measurement (Sakano et al., arXiv:1205.3005)."}, "notes": ["The bands, and so the gap, were made self-consistent with spin–orbit coupling, with no atom moved.", "The crystal has an inversion, which with time reversal keeps every level twofold, so no band's spins are split.", "Coordinates of k are in the reciprocal axes of the conventional cell.", "The remaining notes are on the crystal's structure and ground state.", "The gap in r²SCAN+rVV10 is typically 20 to 30% too narrow, by our tests."], "values": {"r²SCAN_gap_without_the_coupling_eV": 3.0, "r²SCAN_gap_with_the_coupling_eV": 3.0, "valence_top_at": "Γ", "conduction_bottom_at": "near k = (0.39, 0, 0.31)", "valence_spin_splitting_meV": 0, "valence_spin_splitting_coefficient_α_eV_Å": 0, "conduction_spin_splitting_meV": 0, "conduction_spin_splitting_coefficient_α_eV_Å": 0}, "structure": {"cell": {"a": 11.183, "b": 13.078, "c": 11.037, "beta": 114.1}, "sites": [["N", "8f", 0.0561, 0.2102, 0.3862], ["H", "8f", 0.0601, 0.4403, 0.8718], ["H", "8f", 0.1265, 0.1358, 0.5656], ["H", "8f", 0.1519, 0.4628, 0.5841], ["H", "8f", 0.1423, 0.0387, 0.085], ["H", "8f", 0.1614, 0.2096, 0.0643], ["H", "8f", 0.1919, 0.2942, 0.7007], ["H", "8f", 0.2002, 0.0246, 0.7231], ["Cd", "4e", 0, 0.0645, 0.25], ["C", "8f", 0.0327, 0.4884, 0.3171], ["C", "8f", 0.031, 0.3003, 0.3214], ["C", "8f", 0.064, 0.3948, 0.3896], ["C", "8f", 0.1105, 0.2099, 0.5178], ["C", "8f", 0.1243, 0.3919, 0.5288], ["C", "8f", 0.1462, 0.2993, 0.5936], ["C", "8f", 0.187, 0.1238, 0.9036], ["C", "8f", 0.2106, 0.2111, 0.9977], ["O", "8f", 0.1165, 0.0508, 0.9168], ["O", "8f", 0.1665, 0.0427, 0.1811], ["O", "8f", 0.2363, 0.1259, 0.8203]], "relaxed_in": "r²SCAN+rVV10", "starting_structure": "a measured one from the Crystallography Open Database"}, "ground_state": {"method": "r²SCAN+rVV10", "program": "dft", "energy_above_hull_meV_per_atom": 163, "magnetic_order": "none"}, "notes_on_the_results": {"notes": ["Without the coupling, neither edge is a threefold level that lies clear of the other bands, so no split-off energy is given.", "The remaining notes are on the crystal's structure and ground state.", "Its volume ends 6% smaller than in the measured structure from which it began. The calculation leaves out thermal and zero-point expansion."]}, "run_times": {"this_property": ["r²SCAN single point, 2 runs (78 atoms): 8 s (16 k-points) and 17 s (63 k-points) on 16 vCPUs (AMD EPYC).", "r²SCAN single point with band energies, 2 runs (78 atoms, 16 k-points): 13 s (bands at 16 k-points) and 27 s (bands at 53 k-points) on 16 vCPUs (AMD EPYC).", "r²SCAN+SOC single point with band energies (78 atoms, 16 k-points, with a search for the band edges over many further k-points): 42 s on 16 vCPUs (AMD EPYC).", "Together these used 29 vCPU-minutes."]}}